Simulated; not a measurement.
{"formula": "C7H8O5", "space_group": "C2/c", "property": "effective masses", "method": {"name": "r²SCAN+rVV10 without spin–orbit coupling or phonons, as the bare bands' conductivity masses, averaged over each edge's carriers at 300 K", "program": "The DFT code and BoltzTraP2 26.3.1"}, "notes": ["A carrier's mass is the harmonic mean over directions.", "The distance to the next band is the least at one k-point, among the states within 0.1 eV of the edge.", "A density-of-states mass gives the effective density of states at 300 K, and can lie under the conductivity mass where a band isn't parabolic.", "Values are capped at 50 mₑ. A heavier mass is only rough, and the interpolation's noise can make it far too light.", "Coordinates of k are in the reciprocal axes of the conventional cell.", "The remaining notes are on the crystal's structure and ground state.", "In a crystal of molecules, the gap in r²SCAN+rVV10 was typically 35 to 45% narrower than by G₀W₀ in our tests."], "structure": {"cell": {"a": 6.228, "b": 15.521, "c": 7.539, "beta": 108.72}, "sites": [["C", "4e", 0, 0.0728, 0.25], ["C", "8f", 0.1003, 0.2066, 0.7096], ["C", "8f", 0.2065, 0.0253, 0.2373], ["C", "8f", 0.2378, 0.127, 0.7757], ["H", "8f", 0.0353, 0.2083, 0.5569], ["H", "8f", 0.2053, 0.2631, 0.7606], ["H", "8f", 0.1687, 0.4779, 0.6225], ["H", "8f", 0.2211, 0.4379, 0.8528], ["O", "4e", 0, 0.1509, 0.25], ["O", "8f", 0.105, 0.3799, 0.0806], ["O", "8f", 0.1503, 0.0593, 0.6607]], "relaxed_in": "r²SCAN+rVV10", "starting_structure": "a measured one from the Crystallography Open Database"}, "values": {"electron_mass_mₑ": 6.0, "electron_masses_by_direction_mₑ": {"along a": 2.6, "normal to the ab plane": 9.2, "along b": "over 50"}, "electron_density_of_states_mass_mₑ": 7.4, "effective_density_of_conduction_states_at_300_K_per_cm3": 5.1e+20, "conduction_bottom_at": "zone-boundary point k = (0, 1, 0)", "distance_to_the_next_conduction_band_eV": 0.0, "hole_mass_mₑ": 8.2, "hole_masses_by_direction_mₑ": {"along a": 4.2, "along b": 12, "normal to the ab plane": 21}, "hole_density_of_states_mass_mₑ": 7.2, "effective_density_of_valence_states_at_300_K_per_cm3": 4.8e+20, "valence_top_at": "zone-boundary point k = (0, 1, 0)", "distance_to_the_next_valence_band_eV": 0.0}, "ground_state": {"method": "r²SCAN+rVV10", "program": "dft", "energy_above_hull_meV_per_atom": 232, "magnetic_order": "none"}, "notes_on_the_results": {"notes": ["Electrons, whose edge lies at the zone-boundary point k = (0, 1, 0): 2.61 mₑ along a, 9.19 normal to the ab plane and 89 along b, with a harmonic mean of 5.96. Their density-of-states mass, with all bands and valleys, is 7.45 mₑ. At the edge's own wavevector, the next band lies 0.21 eV higher. Among the states within 0.1 eV of the edge, that vertical distance falls to zero.", "The remaining notes are on the crystal's structure and ground state.", "Its volume ends 7% smaller than in the measured structure from which it began. The calculation leaves out thermal and zero-point expansion."], "on_the_method": {"known_error": "We have no test on crystals of molecules or on bands as narrow as its electrons' and holes', whose masses depend strongly on the functional, and whose real carriers often hop as small polarons."}}, "run_times": {"this_property": ["r²SCAN+rVV10 single point with band energies, 5 runs (40 atoms, 40 k-points): from 9 s (bands at 38 k-points) to 23 s (bands at 320 k-points) on 16 vCPUs (AMD EPYC), summing to 84 s.", "BoltzTraP2, band interpolation and Boltzmann transport (40 atoms, 4 bands, 360 irreducible k-points): 4 s on 4 vCPUs (AMD EPYC).", "Together these used 23 vCPU-minutes."]}}